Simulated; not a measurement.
{"formula": "La6ScAg5", "space_group": "Cmmm", "property": "orbital make-up of the electronic states", "method": {"name": "r²SCAN, with Löwdin's projections of the states", "program": "our DFT code", "known_error": "In our tests on 61 crystals, our DFT code and VASP agreed within 0.05 eV on a centre and 1 point on a share nine times in ten, but another choice of orbitals often changes a share by 10 to 60% of itself, and typically moves a centre by 0.1 eV, or by 0.3 for an early metal's d and 0.7 for a metal's p."}, "notes": ["Our DFT code projects the states on free atoms' orbitals, made orthogonal by Löwdin's method, and our own script averages over energy, so counts and shares are approximate.", "A shell's centre is the mean energy of the middle 80% of its filled states, over all its element's atoms, and its marks are the means around their 10% and 90% points. Its count includes its share of the bonds, so a formally empty shell has one too.", "Energies are from the Fermi level, and states are counted down to −12 eV, or −17 for La 5d and Sc 3d. A shell may have gaps between its marks, so its centre is a mean and needn't be a level. Weight in a distant band can pull a mark far out, and the centre too.", "Densities of states are of both spins, and are converged to about 5%, except beside narrow peaks and in dips. Those at the Fermi level are averaged over about 0.1 eV, so beside a steep edge they take in its tail.", "The rest of the states lies in shells that aren't named, such as most elements' outer s, or in no orbital, as between the atoms. Most metals' empty p shells aren't projected on, so their neighbours' counts and shares take in part of that weight.", "The d shells of La and Sc are wide enough to take in part of the neighbours' states, so their weight in the filled states and at the Fermi level can be too high.", "The f shell of La is empty in the free atom, so its count is mixed in from other states, and its weight in the filled states and at the Fermi level depends much on the projection."], "values": {"filled_shells": {"La 5d": {"electrons_per_atom": 2.4, "centre_eV": -1.48, "lower_mark_eV": -4.4, "upper_mark_eV": -0.2}, "La 4f": {"electrons_per_atom": 0.1, "centre_eV": -1.35, "lower_mark_eV": -5.0, "upper_mark_eV": -0.1}, "Sc 3d": {"electrons_per_atom": 1.6, "centre_eV": -0.75, "lower_mark_eV": -2.7, "upper_mark_eV": -0.1}, "Ag 4d": {"electrons_per_atom": 9.7, "centre_eV": -5.01, "lower_mark_eV": -5.3, "upper_mark_eV": -4.8}}, "states_at_the_fermi_level_per_eV_per_atom": 0.76, "mean_states_per_eV_per_atom_in_ranges_from_the_fermi_level": {"−1.5 to 0 eV": 0.76, "−0.3 to 0 eV": 0.84, "0 to 0.3 eV": 1.03, "0 to 1.5 eV": 1.34}, "shares_at_the_fermi_level_percent": {"La 5d": 64, "Sc 3d": 11, "La 4f": 6, "Ag 4d": 4, "the rest": 15}, "states_at_the_fermi_level_per_eV_per_atom_of_its_element": {"La 5d": 0.98, "La 4f": 0.095, "Sc 3d": 0.99, "Ag 4d": 0.073}}, "structure": {"cell": {"a": 5.34, "b": 16.53, "c": 7.675}, "sites": [["La", "4k", 0, 0, 0.2713], ["La", "8n", 0, 0.3253, 0.2432], ["Sc", "2b", 0.5, 0, 0], ["Ag", "2c", 0.5, 0, 0.5], ["Ag", "4i", 0, 0.1413, 0], ["Ag", "4j", 0, 0.1681, 0.5]], "relaxed_in": "r²SCAN", "starting_structure": "a calculated one from the Alexandria database"}, "ground_state": {"method": "r²SCAN", "program": "our DFT code", "energy_above_hull_meV_per_atom": 50, "magnetic_order": "none"}, "notes_on_the_results": {"notes": ["Within 1.5 eV of the Fermi level the density of states, per eV and atom and averaged over about 0.1 eV, is highest (2.31) at the upper end of that range. Within 1.5 eV of the Fermi level it is lowest (0.24) at the lower end of that range."]}, "run_times": {"this_property": ["Our DFT code, r²SCAN single point with density of states (12 atoms, 245 k-points, 1,521-point k-mesh for the density of states): 69 s on 16 vCPUs (AMD EPYC)."]}}